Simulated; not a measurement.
{"formula": "C11H8F7N2O3PS", "space_group": "Pc", "property": "Bader charges", "method": {"name": "r²SCAN+rVV10, with Bader's analysis of the density", "program": "our DFT code", "known_error": "In our tests on over 100 crystals, our DFT code's and VASP's mean charges of an element differed by 0.01 e in the median, and by about 0.3 e at most, in perchlorates, where our DFT code's match a calculation with all the electrons."}, "notes": ["Sites are numbered by element in the order of the structure's list, and are given only where an element's atoms differ by 0.05 e or more.", "A Bader charge is not an oxidation state: in a salt it's usually smaller, and in an alloy it also counts how the atoms share the space.", "Our own script averages the atoms' charges, and gives any maximum of the density on a bond between two like atoms of a non-metal or metalloid to those atoms.", "The remaining notes are on the crystal's structure and ground state.", "In a crystal of molecules, the gap in r²SCAN+rVV10 was typically 35 to 45% narrower than by G₀W₀ in our tests."], "values": {"mean_charges_e": {"C": 0.35, "H": 0.15, "P": 3.76, "O": -1.4, "N": -1.42, "S": 3.51, "F": -0.76}, "charges_of_unlike_sites_e": {"C1": 0.07, "C2": 0.89, "C3": -0.05, "C4": 0.06, "C5": 0.44, "C6": 0.02, "C7": 0.06, "C8": 1.79, "C9": 0.07, "C10": 0.5, "C11": 0.01, "H1": 0.17, "H2": 0.13, "H3": 0.19, "H4": 0.15, "H5": 0.14, "H6": 0.13, "H7": 0.17, "H8": 0.13, "N1": -1.36, "N2": -1.48, "F1": -0.82, "F2": -0.68, "F3": -0.68, "F4": -0.68, "F5": -0.82, "F6": -0.81, "F7": -0.83}, "mean_basin_volumes_Å3": {"C": 9.5, "H": 5.3, "P": 2.6, "O": 17.7, "N": 11.0, "S": 4.7, "F": 14.8}}, "structure": {"cell": {"a": 8.552, "b": 7.713, "c": 11.219, "beta": 113.69}, "sites": [["C", "2a", 0, 0.0118, 0], ["C", "2a", 0.0019, 0.1647, 0.9369], ["C", "2a", 0.0915, 0.4448, 0.9126], ["C", "2a", 0.1996, 0.4156, 0.4557], ["C", "2a", 0.2367, 0.3017, 0.1156], ["C", "2a", 0.3309, 0.4196, 0.5792], ["C", "2a", 0.3477, 0.4389, 0.1601], ["C", "2a", 0.5096, 0.1809, 0.9121], ["C", "2a", 0.7831, 0.0871, 0.2976], ["C", "2a", 0.7919, 0.0701, 0.7418], ["C", "2a", 0.8859, 0.1152, 0.4278], ["H", "2a", 0.0836, -0.0096, 0.101], ["H", "2a", 0.1827, 0.3062, 0.3915], ["H", "2a", 0.2437, 0.1875, 0.1733], ["H", "2a", 0.4187, 0.3119, 0.6101], ["H", "2a", 0.447, 0.4313, 0.2574], ["H", "2a", 0.6935, 0.1838, 0.2398], ["H", "2a", 0.7117, 0.1028, 0.6422], ["H", "2a", 0.8775, 0.2361, 0.4738], ["P", "2a", 0.9151, 0.42, 0.7508], ["O", "2a", 0.2273, -0.0022, 0.3167], ["O", "2a", 0.3924, -0.0012, 0.5525], ["O", "2a", 0.4979, 0.1562, 0.4101], ["N", "2a", 0.1133, 0.3071, 0.9931], ["N", "2a", 0.8985, 0.1943, 0.8126], ["S", "2a", 0.3939, 0.0156, 0.424], ["F", "2a", 0.0455, 0.341, 0.6924], ["F", "2a", 0.4284, 0.3247, 0.9225], ["F", "2a", 0.5242, 0.1869, 0.7982], ["F", "2a", 0.6674, 0.1845, 0.0069], ["F", "2a", 0.7584, 0.3774, 0.6175], ["F", "2a", 0.7817, 0.486, 0.8117], ["F", "2a", 0.9377, 0.3888, 0.2056]], "relaxed_in": "r²SCAN+rVV10", "starting_structure": "a measured one from the Crystallography Open Database"}, "ground_state": {"method": "r²SCAN+rVV10", "program": "our DFT code", "energy_above_hull_meV_per_atom": 275, "magnetic_order": "none"}, "notes_on_the_results": {"notes": ["The remaining notes are on the crystal's structure and ground state.", "Its volume ends 5% smaller than in the measured structure from which it began. The calculation leaves out thermal and zero-point expansion."]}, "run_times": {"this_property": ["Our DFT code, r²SCAN+rVV10 single point with Bader charges (66 atoms, 72 k-points): 1.9 min on 16 vCPUs (Intel Xeon)."]}}